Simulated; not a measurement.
{"formula": "In4Sn3O12", "space_group": "P1", "property": "point defect", "of": {"defect": "Mg on In's site", "site": ["In", "1a", 0.5343, 0.2897, 0.18]}, "method": {"name": "HSE06 supercell at one k-point, with the atoms held where r²SCAN left them after a search in PBEsol, and corrected for its size", "program": "VASP 6.6.1, with our DFT code for the band gap and the permittivities, and pydefect 0.10.1 for the correction", "known_error": "Only two deep acceptors' levels were checked, which were 0.06 and 0.13 eV deeper than measured; it binds localised holes less deeply than our study in r²SCAN, by up to 2 eV in the widest gaps."}, "notes": ["VASP then ran HSE06 on four of the defect's structures and on the perfect cell, with the atoms held. Those are the states that were stable in r²SCAN or might become so, and the hybrid hasn't tested any other charge. The valence-band top is the perfect cell's highest level, moved by r²SCAN's step from its k-point to the true top, and the gap of 2.7 eV is HSE06's by our DFT code. These values leave out spin–orbit coupling, which hardly changes the ground state's gap.", "This Mg has no valence electron left to give once the defect's charge is −1, so at +1 the further holes are on the host's atoms, some of which may have formed a new bond. Only the nearest neighbours are listed, so longer bonds may be left out.", "The remaining notes are on the crystal's structure and ground state.", "The gap of an oxide of Zn, Cd, In or tetravalent Sn in r²SCAN is often half the real one."], "caution": "Some of these results are doubtful; see the notes after them.", "values": {"host_band_gap_eV": 2.75, "stable_charges": null, "transition_levels": [{"charges": "+2/+1", "above_valence_band_eV": null, "below_conduction_band_eV": null}, {"charges": "+1/0", "above_valence_band_eV": null, "below_conduction_band_eV": null}, {"charges": "0/-1", "above_valence_band_eV": 0.92, "below_conduction_band_eV": 1.82}]}, "structure": {"cell": {"a": 6.184, "b": 6.242, "c": 6.273, "alpha": 99.47, "beta": 99.46, "gamma": 99.46}, "sites": [["In", "1a", 0, 0, 0], ["In", "1a", 0.0924, 0.5525, 0.2547], ["In", "1a", 0.5343, 0.2897, 0.18], ["In", "1a", 0.7058, 0.8153, 0.4666], ["Sn", "1a", 0.2558, 0.0831, 0.5444], ["Sn", "1a", 0.3968, 0.6902, 0.8627], ["Sn", "1a", 0.7922, 0.3746, 0.7243], ["O", "1a", 0.0781, 0.5859, 0.9063], ["O", "1a", 0.2159, 0.2647, 0.294], ["O", "1a", 0.3022, 0.7595, 0.5544], ["O", "1a", 0.3403, 0.0032, 0.9568], ["O", "1a", 0.4521, 0.373, 0.7511], ["O", "1a", 0.478, 0.6252, 0.1739], ["O", "1a", 0.574, 0.105, 0.4609], ["O", "1a", 0.7147, 0.7684, 0.8058], ["O", "1a", 0.8106, 0.2736, 0.0248], ["O", "1a", 0.8144, 0.4975, 0.4479], ["O", "1a", 0.9856, 0.1179, 0.6822], ["O", "1a", 0.9841, 0.8667, 0.2874]], "relaxed_in": "r²SCAN", "starting_structure": "a calculated one from the Materials Project"}, "ground_state": {"method": "r²SCAN", "program": "our DFT code", "energy_above_hull_meV_per_atom": 40, "magnetic_order": "none"}, "notes_on_the_results": {"notes": ["Charges from +3 to −1 were calculated, in a supercell of 76 atoms whose images lie 9.5 Å apart. There, at one mean-value k-point, away from Γ, VASP relaxed 15 defect structures with PBEsol, and then, with r²SCAN, the best at each charge that the defect held. A relaxation stops, often at its first step in the second functional, once it is predicted to gain under 4 meV more in the first or 8 meV in the second, and that gain is counted. One that runs out of steps may have up to 50 meV left. The size correction (after Kumagai and Oba) uses a static permittivity of 15.9 to 19.7 by axis. Of three sites it is on the one that is lowest at a charge of −1, by 0.02 and 0.08 eV in PBEsol. Its other charges were started only there, and on another site its levels may differ. Of the four sites that In has, only three were calculated.", "The study in r²SCAN has these doubts. The closed shell at a charge of +1 came out unstable beside a stable open one, from whose structure it wasn't started. So a lower form or spin of it may have been missed, and its energy and levels aren't settled. By this method a hole also traps itself in the perfect crystal, by 0.64 eV, so no more than the rest of its depth binds it to the defect. The hybrid ran only on its structures, so a level beside a charge of +1 isn't settled here either.", "As the Fermi level rises through the gap, the defect's charge seems to go from +2 to +1, then 0, then −1. (+2/+1) isn't settled, and came out 0.61 eV above the valence-band top and 2.14 eV below the conduction-band bottom. (+1/0) isn't settled, and came out 0.80 eV above the valence-band top and 1.95 eV below the conduction-band bottom. (0/−1) lies 0.92 eV above the valence-band top and 1.82 eV below the conduction-band bottom.", "Counting from the valence-band top, the study from r²SCAN's energies, in the same gap, has (+2/0) unsettled at 0.61 eV; (0/−1) at 1.15 eV. That study's energy at a charge of 0 isn't plain r²SCAN's, whose self-interaction tends to spread a carrier. The trapped hole's energy is taken from its orbital, as calculated in the same structure without that carrier. Not all of that study's levels are settled.", "At a charge of −1, it has 6 O at 2.05 to 2.22 Å, where In had 6 O at 2.11 to 2.26 Å. At a charge of 0, with one unpaired electron and 76% of the atoms' spin on one O, it has 6 O at 2.06 to 2.21 Å, where In had 6 O at 2.11 to 2.26 Å. At a charge of +1, it has 5 O at 1.94 to 2.23 Å, where In had 6 O at 2.11 to 2.26 Å (of which 1 O is now 2.56 Å away), and lies 0.3 Å off the site, and one O atom has moved 1.2 Å off its site. At a charge of +2, with one unpaired electron and 78% of the atoms' spin on two O, it has 5 O at 1.93 to 2.16 Å, where In had 6 O at 2.11 to 2.26 Å (of which 1 O is now 2.70 Å away), and lies 0.4 Å off the site, and one O atom has moved 1.4 Å off its site.", "At a charge of +2, HSE06 leaves a force of 2.5 eV/Å, net of any in the perfect cell, on an atom, so that state might gain up to some tenths of an eV by relaxing. With self-interaction taken out, the study in r²SCAN traps a hole 1.15 eV from the valence-band top, at a charge of 0. Methods can differ by half an eV or more on such a carrier, even on one structure.", "HSE06 often makes so wide a gap too narrow, by a few tenths of an eV or, in the widest, by over 2 eV, so levels may lie further from one edge or both than is given, and one just inside the true gap may be missed.", "Another form of this crystal is 1 meV per atom lower, so this one may be unstable to a distortion that this supercell can't hold."]}, "run_times": {"this_property": ["Our DFT code, r²SCAN single point (19 atoms, 48 k-points): 17 s on 4 vCPUs (AMD EPYC).", "Our DFT code, HSE06 single point with band energies (19 atoms, 48 k-points, bands at 1 k-point): 2.6 min on 16 vCPUs (AMD EPYC).", "Our DFT code, r²SCAN single point with band energies (19 atoms, 100 k-points, bands at 4 k-points): 13 s on 16 vCPUs (AMD EPYC).", "Our DFT code, r²SCAN DFPT Γ-point phonons, permittivity and Born charges with their ground state (19 atoms, 75 k-points, further k-points of its own for the field's response): 5.1 min on 16 vCPUs (AMD EPYC).", "pydefect, finite-size charge corrections, 28 runs: 2 to 4 s each on 4 vCPUs, summing to 65 s.", "Its runs, timed or not, include those on the perfect crystal, and the semilocal search for the defect's structures."]}}